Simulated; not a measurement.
{"formula": "Ba2ZnAs2", "space_group": "Ibam", "property": "Raman spectrum", "method": {"name": "harmonic modes at Γ, from force constants by displacements in r²SCAN+rVV10, and Born charges and Raman tensors by perturbation theory in r²SCAN, with Placzek's formula for a powder's areas at 532 nm and 300 K, off resonance", "program": "The DFT code, with our own scripts for the modes, their symmetries and their areas", "known_error": "In our tests on 40 insulators, half of 110 measured Raman lines were met within 1.4%, and nine in ten within 7%; the line of largest area was the one that is measured strongest in 8 of 10 crystals (whose spectra we took from memory), and no efficiency was set against a measured one."}, "notes": ["Strongest means of largest area. Widths aren't calculated, and a narrow line may stand taller.", "Only a few kinds of bond are examined in naming a mode's motion, so it may also stretch others."], "caution": "Some of these results are doubtful; see the notes after them.", "values": {"lines_allowed_by_symmetry": 15, "strongest_line_cm-1": 117, "strongest_line_percent_of_area": 45, "strongest_line_efficiency_1e-9_per_cm_per_sr": 1600, "total_efficiency_1e-9_per_cm_per_sr": 3700, "lines": [{"frequency_cm-1": 67, "symmetry": "B3g", "area_percent_of_strongest": "<1", "kinetic_energy_and_motion": "Ba 93%"}, {"frequency_cm-1": 71, "symmetry": "B1g", "area_percent_of_strongest": "<1", "kinetic_energy_and_motion": "Ba 74%, As 25%"}, {"frequency_cm-1": 77, "symmetry": "B1g", "area_percent_of_strongest": 2, "kinetic_energy_and_motion": "Ba 85%"}, {"frequency_cm-1": 77, "symmetry": "Ag", "area_percent_of_strongest": 22, "kinetic_energy_and_motion": "Ba 94%"}, {"frequency_cm-1": 85, "symmetry": "B2g", "area_percent_of_strongest": 5, "kinetic_energy_and_motion": "Ba 85%, Zn 15%"}, {"frequency_cm-1": 92, "symmetry": "B1g", "area_percent_of_strongest": 1, "kinetic_energy_and_motion": "As 74%, Ba 23%"}, {"frequency_cm-1": 98, "symmetry": "Ag", "area_percent_of_strongest": 44, "kinetic_energy_and_motion": "Ba 82%, As 18%"}, {"frequency_cm-1": 114, "symmetry": "B3g", "area_percent_of_strongest": 12, "kinetic_energy_and_motion": "As 62%, Zn 37%"}, {"frequency_cm-1": 114, "symmetry": "B2g", "area_percent_of_strongest": 3, "kinetic_energy_and_motion": "As 49%, Zn 42%"}, {"frequency_cm-1": 117, "symmetry": "Ag", "area_percent_of_strongest": 100, "kinetic_energy_and_motion": "As 77%, Ba 23%"}, {"frequency_cm-1": 132, "symmetry": "B1g", "area_percent_of_strongest": 3, "kinetic_energy_and_motion": "As 60%, Zn 28%"}, {"frequency_cm-1": 159, "symmetry": "B3g", "area_percent_of_strongest": 5, "kinetic_energy_and_motion": "Zn 57%, As 36%; stretches Zn–As"}, {"frequency_cm-1": 161, "symmetry": "B2g", "area_percent_of_strongest": 6, "kinetic_energy_and_motion": "As 50%, Zn 43%; stretches Zn–As"}, {"frequency_cm-1": 172, "symmetry": "Ag", "area_percent_of_strongest": 15, "kinetic_energy_and_motion": "As 99%; stretches Zn–As"}, {"frequency_cm-1": 197, "symmetry": "B1g", "area_percent_of_strongest": 7, "kinetic_energy_and_motion": "Zn 57%, As 38%; stretches Zn–As"}], "optical_modes_by_where_symmetry_allows_them": {"Raman": "4Ag + 5B1g + 3B2g + 3B3g", "infrared": "2B1u + 4B2u + 4B3u", "neither Raman nor infrared": "2Au"}, "mean_electronic_permittivity": 9.04}, "structure": {"cell": {"a": 6.873, "b": 13.428, "c": 6.545}, "sites": [["Ba", "8j", 0.1959, 0.3609, 0], ["Zn", "4a", 0, 0, 0.25], ["As", "8j", 0.2012, 0.1074, 0]], "relaxed_in": "r²SCAN+rVV10", "starting_structure": "a measured one from the Crystallography Open Database"}, "ground_state": {"method": "r²SCAN+rVV10", "program": "dft", "energy_above_hull_meV_per_atom": 0, "magnetic_order": "none"}, "notes_on_the_results": {"notes": ["In the vibration at 117 cm⁻¹, with the largest move of an atom taken as 0.1 Å, the first-order changes of length include −0.10 to +0.12 Å for Ba–As (3.37 to 3.50 Å long, and changing most at 3.38).", "With a least direct gap of only 0.99 eV in r²SCAN+rVV10, the Raman strengths are rough, and in our test a gap of 1.2 eV gave ZnO the wrong strongest line. They grow fast as a gap narrows, so any error in the gap shows in them, and a laser of 2.33 eV that is near the real gap, or above it, gives other strengths, by resonance.", "A separate calculation of its harmonic spectrum, by frozen waves, found no imaginary mode at its own wavevectors.", "The remaining notes are on the crystal's structure and ground state.", "Learned potentials relaxed some other structures of this formula and put them higher, and DFT didn't calculate them, so one may still be lower.", "At its size, the gap in r²SCAN+rVV10 is typically 20 to 40% too narrow, by our tests, and can be under half the real one."]}, "run_times": {"this_property": ["r²SCAN+rVV10 finite-difference Γ-point phonons with their ground state (10 atoms, 75 k-points): 37 s on 16 vCPUs (AMD EPYC).", "r²SCAN DFPT permittivity and Born charges with their ground state (10 atoms, 75 k-points, 400-point k-mesh for the density and further k-points of its own for the field's response): 78 s on 16 vCPUs (AMD EPYC).", "r²SCAN DFPT Raman tensors and χ⁽²⁾ with their ground state (10 atoms, 4×4×4 k-mesh, 7×7×7 k-mesh for the density and further k-points of its own for the field's response): 5.3 min on 16 vCPUs (AMD EPYC).", "Together these used 1.9 vCPU-hours."]}}